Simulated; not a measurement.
{"formula": "SmMoO4F", "space_group": "P2_1/c", "property": "surface energy and band edges", "of": {"face": "(1 0 -2)", "termination": "O, with F at 0.11 Å and 2 O at 1.42 Å beneath it as cut"}, "method": {"name": "r²SCAN on a slab, with HSE06 for the band edges that are marked so", "program": "our DFT code", "known_error": "In our tests on ten faces, ionisation energies were on average 0.4 eV off in HSE06 and 0.8 in r²SCAN, and up to 1.1 and 1.7 too low (MgO), and seven faces' affinities 0.3 and 0.4 eV off on average, and up to 0.9 and 1.2; the surface energy is untested."}, "notes": ["The band edges are the crystal's own, and leave out the face's states in the gap.", "The cut isn't flat, but goes round some atoms.", "The cut breaks 9.5 Sm–O (2.42 to 2.47 Å) and 3.2 Sm–F (2.33 Å) bonds per nm², besides 3.2 Mo–F (2.68 Å) contacts, for the two new faces together.", "The band edges leave out the 4f levels of Sm, which may really lie in the gap and set the ionisation energy or the affinity.", "The slab is bare and stoichiometric. A learned potential (PET-OMat) chose its cut and starting positions, from which r²SCAN relaxed it, with its middle held. A reconstruction may have been missed.", "The remaining notes are on the crystal's structure and ground state.", "Sm is calculated as trivalent, with its 4f electrons held in the core, so their moment and levels are left out. Its PAW file is pslibrary's, regenerated with an added f projector that was set by agreement with VASP.", "Sm's empty 4f level may really lie below the conduction band, and narrow the gap.", "The gap in r²SCAN is usually too narrow, unless a real 4f level lies inside it."], "caution": "Some of these results are doubtful; see the notes after them.", "values": {"surface_energy_J_per_m2": 0.44, "ionisation_energy_eV": 8.05, "electron_affinity_eV": 3.81, "ionisation_energy_hse06_eV": 8.82, "electron_affinity_hse06_eV": 3.5, "gap_at_face_eV": 4.04, "filled_surface_states_above_valence_top_eV": 0.2, "tensile_surface_stress_averaged_over_directions_N_per_m": 1.2, "outer_atoms_move_out_from_slab_middle_A": {"O": -0.52}}, "structure": {"cell": {"a": 5.283, "b": 12.489, "c": 6.785, "beta": 112.85}, "sites": [["Sm", "4e", 0.1384, 0.0529, 0.2994], ["Mo", "4e", 0.4219, 0.1425, 0.8699], ["O", "4e", 0.1955, 0.0666, 0.9597], ["O", "4e", 0.2686, 0.653, 0.4127], ["O", "4e", 0.3081, 0.227, 0.2923], ["O", "4e", 0.4918, 0.0693, 0.6666], ["F", "4e", 0.0487, 0.5988, 0.9622]], "relaxed_in": "r²SCAN", "starting_structure": "a calculated one from the Materials Project", "slab": {"atoms": 168, "thickness_A": 19.6, "surface_cell": {"a": 10.1, "b": 12.49, "gamma": 90.0}}}, "ground_state": {"method": "r²SCAN", "program": "our DFT code", "energy_above_hull_meV_per_atom": 1, "magnetic_order_without_4f_moments": "none"}, "notes_on_the_results": {"notes": ["Relaxing forms new Sm–F bonds of 2.28 Å in place of severed ones.", "It moves F atoms by up to 2.7 Å, so the values are of a face that has rearranged, and may no longer end as it was cut."]}, "run_times": {"this_property": ["The learned potential PET-OMat, first guess at the structure, which DFT may not use (28 atoms): 9 s on 4 vCPUs (AMD EPYC).", "The learned potential PET-OMat, screening and relaxations of candidate slabs, 4 runs: from 75 s (at most 128 atoms, 1 face) to 10 min (at most 128 atoms, 13 faces) on 16 vCPUs (Intel Xeon), summing to 20 min.", "Our DFT code, r²SCAN relaxation in a fixed cell, 6 runs (cell with vacuum): from 29 s (28 atoms, 12 k-points, 6 steps) to 2.4 min (168 atoms, 4 k-points, 7 steps) on 16 vCPUs, summing to 6.8 min.", "Our DFT code, r²SCAN single point, 7 runs (cell with vacuum): from 13 s (56 atoms, 3 k-points) to 1.7 min (112 atoms, 4 k-points) on 16 vCPUs, summing to 4.3 min.", "Our DFT code, r²SCAN single point, 5 runs (28 atoms): from 27 s (24 k-points) to 80 s (12 k-points, cell with vacuum) on 4 vCPUs (Intel Xeon), summing to 4.6 min.", "Our DFT code, r²SCAN single point with band energies, 3 runs (cell with vacuum): from 45 s (56 atoms, 12 k-points, bands at 29 k-points) to 2.8 min (168 atoms, 4 k-points, bands at 12 k-points) on 16 vCPUs (AMD EPYC), summing to 4.8 min.", "Our DFT code, r²SCAN single point with band energies, 2 runs (28 atoms, bands at 1 k-point): 17 s (12 k-points) and 22 s (18 k-points) on 4 vCPUs (Intel Xeon).", "Our DFT code, HSE06 single point with band energies (28 atoms, 12 k-points, bands at 2 k-points): 93 s on 16 vCPUs (AMD EPYC).", "Our DFT code, HSE06 single point (112 atoms, 2 k-points, cell with vacuum): 83 min on 32 vCPUs (Intel Xeon).", "Our DFT code, HSE06 single point, 2 runs (cell with vacuum): 2.5 min (28 atoms, 6 k-points) and 13 min (56 atoms, 3 k-points) on 16 vCPUs (AMD EPYC).", "Together these used 58 vCPU-hours.", "These runs were for 3 cuts of its faces together."]}}